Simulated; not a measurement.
{"formula": "Rb4BiPa3O12", "space_group": "Im-3m", "property": "spin–orbit splittings at the band edges", "method": {"name": "r²SCAN with spin–orbit coupling", "program": "dft", "known_error": "In our tests on 11 semiconductors with no atom heavier than tellurium, r²SCAN's split-off energies were typically 5% under the measured ones (in Carrier and Wei, arXiv:cond-mat/0403409), while its gaps are usually too narrow, and its spin splittings have had only one test against measurement (Sakano et al., arXiv:1205.3005)."}, "notes": ["The bands, and so the gap, were made self-consistent with spin–orbit coupling, with no atom moved.", "The crystal has an inversion, which with time reversal keeps every level twofold, so no band's spins are split.", "The remaining notes are on the crystal's structure and ground state.", "Few compounds of Pa have been made, so a missing competing phase is likelier than usual.", "Where empty 5f levels set the gap, that in r²SCAN can be far narrower than a hybrid functional's, and we haven't tested it against measurement.", "With spin–orbit coupling a gap in r²SCAN is usually too narrow, so it needn't be nearer the real one than the gap without."], "structure": {"cell": {"a": 8.681}, "sites": [["Rb", "8c", 0.25, 0.25, 0.25], ["Bi", "2a", 0, 0, 0], ["Pa", "6b", 0, 0.5, 0.5], ["O", "12d", 0.25, 0, 0.5], ["O", "12e", 0.2471, 0, 0]], "relaxed_in": "r²SCAN", "starting_structure": "a calculated one from the Alexandria database"}, "values": {"r²SCAN_gap_without_the_coupling_eV": 1.88, "r²SCAN_gap_with_the_coupling_eV": 1.52, "valence_top_at": "H", "conduction_bottom_at": "Γ", "valence_spin_splitting_meV": 0, "valence_spin_splitting_coefficient_α_eV_Å": 0, "conduction_spin_splitting_meV": 0, "conduction_spin_splitting_coefficient_α_eV_Å": 0}, "ground_state": {"method": "r²SCAN", "program": "dft", "energy_above_hull_meV_per_atom": 5, "magnetic_order": "none"}, "notes_on_the_results": {"notes": ["Without the coupling, the valence edge at Γ is a threefold level. With it, the second pair of levels there lies under 1 meV lower than the first, and the third 410 meV lower. The closest fit to one threefold level has a split-off energy of 410 meV. That doesn't count as a value, since without the coupling another level lies only 76 meV beyond it, and may be among those pairs.", "Without the coupling, the conduction edge isn't a threefold level that lies clear of the other bands, so it gets no split-off energy."]}, "run_times": {"this_property": ["r²SCAN+SOC single point with band energies (20 atoms, 3×3×3 k-mesh, with a search for the band edges over many further k-points): 9 s on 16 vCPUs (AMD EPYC)."]}}